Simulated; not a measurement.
{"formula": "CaPd15Bi4", "space_group": "P4/mmm", "property": "plasma frequency and Fermi velocity", "method": {"name": "r²SCAN", "program": "The DFT code and BoltzTraP2 26.3.1", "known_error": "In our tests on 28 metals, its plasma frequencies missed the measured ones by 13% in the median and were mostly too high, most of all in the magnets Fe and FeSn, at 1.7 and 2.6 times the measured."}, "notes": ["BoltzTraP2 interpolated the bands from 2760 irreducible k-points. The sums over the Fermi surface are at 300 K, without spin–orbit coupling. The plasma frequency is Drude's, unscreened. All electrons are taken to have one mean free path λ, which isn't calculated. Correlations that make electrons heavier are left out."], "values": {"plasma_frequency_eV": 2.72, "rms_fermi_velocity_1e5_m_per_s": 3.29, "resistivity_times_mean_free_path_1e-16_ohm_m2": 25.3, "lowest_plasma_frequency_eV": 1.79, "highest_plasma_frequency_eV": 3.09, "resistivity_times_mean_free_path_along_best_axis_1e-16_ohm_m2": 19.9, "resistivity_times_mean_free_path_along_worst_axis_1e-16_ohm_m2": 55.5}, "structure": {"cell": {"a": 4.108, "c": 20.386}, "sites": [["Ca", "1a", 0, 0, 0], ["Pd", "1c", 0.5, 0.5, 0], ["Pd", "2e", 0, 0.5, 0.5], ["Pd", "2h", 0.5, 0.5, 0.2041], ["Pd", "2h", 0.5, 0.5, 0.4009], ["Pd", "4i", 0, 0.5, 0.1016], ["Pd", "4i", 0, 0.5, 0.3004], ["Bi", "2g", 0, 0, 0.1956], ["Bi", "2g", 0, 0, 0.399]], "relaxed_in": "r²SCAN", "starting_structure": "a calculated one from the Alexandria database"}, "ground_state": {"method": "r²SCAN", "program": "dft", "energy_above_hull_meV_per_atom": 18, "magnetic_order": "none"}, "notes_on_the_results": {"notes": ["The plasma frequency is 3.09 eV in the ab plane and 1.79 along c, with a root mean square of 2.72. On their own k-mesh, these sums have 0.45 states per eV and atom at the Fermi level.", "The resistivity times λ is 19.9 × 10⁻¹⁶ Ω m² in the ab plane and 55.5 along c, with a harmonic mean of 25.3."]}, "run_times": {"this_property": ["r²SCAN single point with band energies, 18 runs (20 atoms, 128 k-points): from 21 s (bands at 40 k-points) to 2.5 min (bands at 320 k-points) on 16 vCPUs (Intel Xeon), summing to 21 min.", "BoltzTraP2, band interpolation and Boltzmann transport, 6 runs (20 atoms, 13 bands): from 3 s (40 irreducible k-points) to 55 s (2,760 irreducible k-points) on 4 vCPUs (Intel Xeon), summing to 81 s.", "Together these used 5.7 vCPU-hours."]}}